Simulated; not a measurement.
{"formula": "Y10In3Sn3", "space_group": "P-62m", "property": "electric field gradients and quadrupole couplings", "method": {"name": "r²SCAN", "program": "dft", "known_error": "In our tests on 74 crystals, none a known magnet or with a U, 83 quadrupole couplings lay typically 10% from the measured ones, but small ones can be far off, and in four salts with nearly degenerate d orbitals Fe's Mössbauer splittings were mostly 1.6 to 3 times too large."}, "notes": ["The gradients are for atoms at rest. Vzz is the tensor's principal value of largest size. A coupling is the size of eQVzz/h, for the isotope's tabulated quadrupole moment Q (Stone, IAEA, INDC(NDS)-0833, 2021). A site's number counts its element's sites in the structure's order.", "Spin–orbit coupling is left out, which can move the gradients at and beside In and Sn. In our tests it moved some heavy elements' by next to nothing, and Bi's in Bi₂Se₃ by over half.", "The gradients are those of the magnetic state, whose order, uneven filling of the orbitals or slight distortion can give a site a gradient or an asymmetry that the structure's symmetry forbids. Where it makes a site's atoms differ, the largest is given. An NQR line leaves out the hyperfine field of that order, which would split it."], "caution": "Some of these results are doubtful; see the notes after them.", "structure": {"cell": {"a": 8.964, "c": 6.696}, "sites": [["Y", "3f", 0.2404, 0, 0], ["Y", "3g", 0.7603, 0, 0.5], ["Y", "4h", "1/3", "2/3", 0.2462], ["In", "3f", 0.6027, 0, 0], ["Sn", "3g", 0.397, 0, 0.5]], "relaxed_in": "r²SCAN", "starting_structure": "a calculated one from the Alexandria database"}, "values": {"sites": {"Y1": {"Vzz_1e21_V_per_m2": -5.97, "asymmetry": 0.55}, "Y2": {"Vzz_1e21_V_per_m2": -3.57, "asymmetry": 0.59}, "Y3": {"Vzz_1e21_V_per_m2": -2.1, "asymmetry": 0.0}, "In": {"Vzz_1e21_V_per_m2": 13.7, "asymmetry": 0.1, "Vzz_axis": "along c", "isotope": "115In", "quadrupole_coupling_size_MHz": 255, "highest_NQR_line_MHz": 42.5}, "Sn": {"Vzz_1e21_V_per_m2": 12.0, "asymmetry": 0.12}}}, "ground_state": {"method": "r²SCAN", "program": "dft", "energy_above_hull_meV_per_atom": 0, "magnetic_order": "ferromagnetic"}, "notes_on_the_results": {"notes": ["By Löwdin's projections, In's p orbital along the axis of Vzz holds 0.83 electrons, and the two across it 0.99 each on average. These counts move charge from anions to cations, so they compare only between sites with like neighbours, and to about 0.03 electron. In our tests an imbalance of under 0.2 electron followed the gradient poorly.", "At Y1, Y2, Y3 and Sn, a coarser mesh of k-points may change the gradient by up to a quarter, or by 0.04 × 10²¹ V/m² where it is small.", "The remaining notes are on the crystal's structure and ground state.", "DFT often gives a metal weak moments that the real one lacks, so this one's may not be real."]}, "run_times": {"this_property": ["r²SCAN single point with electric field gradients, 2 runs (16 atoms, spin-polarised): 87 s (288 k-points) and 1.7 min (490 k-points) on 16 vCPUs (AMD EPYC).", "r²SCAN single point (16 atoms, 288 k-points, spin-polarised): 1.7 min on 16 vCPUs (AMD EPYC).", "Together these used 78 vCPU-minutes."]}}